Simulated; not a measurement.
{"formula": "LaGeN2", "space_group": "C2/c", "property": "effective masses", "method": {"name": "r²SCAN without spin–orbit coupling or phonons, as the bare bands' conductivity masses, averaged over each edge's carriers at 300 K", "program": "The DFT code and BoltzTraP2 26.3.1", "known_error": "In our tests against HSE06 with spin–orbit coupling, r²SCAN's mean masses were 8% off for the electrons of 12 semiconductors and 13% off for the holes of nine, which were mostly too light."}, "notes": ["A carrier's mass is the harmonic mean over directions.", "The distance to the next band is the least at one k-point, among the states within 0.1 eV of the edge.", "Coordinates of k are in the reciprocal axes of the conventional cell.", "The remaining notes are on the crystal's structure and ground state.", "The gap in r²SCAN is typically 20 to 30% too narrow, by our tests."], "caution": "The crystal's structure or ground state is in some doubt; see the notes after the results.", "structure": {"cell": {"a": 13.992, "b": 6.973, "c": 12.274, "beta": 121.07}, "sites": [["La", "8f", 0.1391, 0.0663, 0.4662], ["La", "8f", 0.1464, 0.3971, 0.1579], ["Ge", "8f", 0.0924, 0.1504, 0.6988], ["Ge", "8f", 0.1009, 0.4487, 0.8853], ["N", "4e", 0, 0.3964, 0.25], ["N", "4e", 0, 0.9668, 0.25], ["N", "8f", 0.0218, 0.2956, 0.9399], ["N", "8f", 0.1917, 0.333, 0.832], ["N", "8f", 0.1909, 0.403, 0.5287]], "relaxed_in": "r²SCAN", "starting_structure": "a calculated one from the Alexandria database"}, "values": {"electron_mass_mₑ": 0.58, "electron_masses_by_direction_mₑ": {"at 4° from the normal to the ab plane": 0.38, "at 4° from a": 0.7, "along b": 0.89}, "electron_density_of_states_mass_mₑ": 0.59, "effective_density_of_conduction_states_at_300_K_per_cm3": 1.1e+19, "conduction_bottom_at": "zone-boundary point k = (1, 0, 0)", "distance_to_the_next_conduction_band_eV": 0.39, "hole_mass_mₑ": 1.8, "hole_masses_by_direction_mₑ": {"at 19° from the normal to the bc plane": 1.4, "at 19° from c": 1.8, "along b": 2.6}, "hole_density_of_states_mass_mₑ": 2.0, "effective_density_of_valence_states_at_300_K_per_cm3": 7.2e+19, "valence_top_at": "zone-boundary point k = (1, 0, 0)", "distance_to_the_next_valence_band_eV": 0.08}, "ground_state": {"method": "r²SCAN", "program": "dft", "energy_above_hull_meV_per_atom": 64, "magnetic_order": "none"}, "notes_on_the_results": {"notes": ["The remaining notes are on the crystal's structure and ground state.", "The crystal's relaxation moved far from the starting structure."]}, "run_times": {"this_property": ["r²SCAN single point with band energies, 6 runs (32 atoms, 24 k-points): from 34 s (bands at 35 k-points) to 5.1 min (bands at 320 k-points) on 16 vCPUs (Intel Xeon), summing to 11 min.", "BoltzTraP2, band interpolation and Boltzmann transport (32 atoms, 6 bands, 580 irreducible k-points): 17 s on 4 vCPUs (AMD EPYC).", "Together these used 2.9 vCPU-hours."]}}